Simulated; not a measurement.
{"formula": "CrTiSnO6", "space_group": "P4_2nm", "property": "electronic permittivity and Born charges", "method": {"name": "HSE06 perturbation theory, with the ions held, on the structure from r²SCAN+U (U = 1 eV on Cr and 1.4 eV on Ti), in its magnetic order", "program": "dft", "known_error": "In our tests of HSE06 on 15 magnetic insulators, beside four in which it gave no value or didn't finish, the electronic permittivity was typically 6% from the measured one, and no crystal's mean error was much over 10%, except in two compounds of Eu, whose values were 20 and 51% too high."}, "notes": ["The indices and the reflectance, at normal incidence, hold well below the gap and above the vibrations, and the polarisability is by Clausius and Mossotti's relation. A single permittivity is a mean over directions, and the single index and the reflectance follow from the mean electronic permittivity. The principal indices are listed lowest first, and the birefringence is their spread.", "Tensors have x along a and y in the plane of a and b, and a Born tensor is that of the atom at its site's listed position, with a row for each direction of the field. An element's sites are numbered in the structure's order.", "The structure's stability wasn't tested in HSE06.", "The values leave out spin–orbit coupling.", "The remaining notes are on the crystal's structure and ground state.", "r²SCAN+U can choose the wrong magnetic order, or give one to a crystal that really has none."], "caution": "Some of these results are doubtful; see the notes after them.", "values": {"electronic_permittivity": 6.04, "refractive_index": 2.46, "principal_refractive_indices": [2.453, 2.46, 2.46], "birefringence": 0.007, "reflectance_below_the_gap": 0.178, "electronic_polarisability_Å3_per_formula_unit": 14.4, "electronic_permittivity_tensor": [[6.05, 0, 0], [0, 6.05, 0], [0, 0, 6.02]], "born_charges_e": [{"site": "Cr", "mean": 5.72, "tensor": [[5.73, -1.52, 0], [-1.52, 5.73, 0], [0, 0, 5.69]]}, {"site": "Ti", "mean": 6.54, "tensor": [[6.48, -0.54, 0], [-0.54, 6.48, 0], [0, 0, 6.65]]}, {"site": "Sn", "mean": 4.85, "tensor": [[4.86, -0.14, 0], [-0.14, 4.86, 0], [0, 0, 4.83]]}, {"site": "O1", "mean": -2.68, "tensor": [[-2.25, -0.82, 0.23], [-0.82, -2.25, 0.23], [0.03, 0.03, -3.54]]}, {"site": "O2", "mean": -2.85, "tensor": [[-2.98, -1.57, 0.65], [-1.57, -2.98, 0.65], [0.56, 0.56, -2.58]]}, {"site": "O3", "mean": -3.02, "tensor": [[-3.3, -1.97, -0.4], [-1.97, -3.3, -0.4], [-0.35, -0.35, -2.46]]}]}, "structure": {"cell": {"a": 4.584, "c": 9.134}, "sites": [["Cr", "2a", 0, 0, 0], ["Ti", "2a", 0, 0, 0.3295], ["Sn", "2a", 0, 0, 0.6675], ["O", "4c", 0.1868, 0.1868, 0.166], ["O", "4c", 0.1991, 0.1991, 0.8433], ["O", "4c", 0.2078, 0.2078, 0.4952]], "relaxed_in": "r²SCAN+U (U = 1 eV on Cr and 1.4 eV on Ti)", "starting_structure": "a calculated one from the Alexandria database"}, "ground_state": {"method": "r²SCAN+U", "program": "dft", "energy_above_hull_meV_per_atom": 67, "magnetic_order": "ferromagnetic", "kind_of_order_is_decided_in_this_method": false}, "notes_on_the_results": {"notes": ["Where the gap without exact exchange is narrow or closed, as it is here, HSE06's electronic permittivity can be far off.", "The remaining notes are on the crystal's structure and ground state.", "The magnetic order is undecided, since the lowest states are too close to rank with confidence.", "The gap depends on the order: in r²SCAN+U and on the same k-points, another state, with opposed spins and no net moment, has a gap that is 0.28 eV wider.", "In our tests on oxides of tetravalent or pentavalent Cr, so narrow a gap in r²SCAN with a U was typically a quarter of HSE06's. So it may be several times too narrow, though the only one that we could set against measurement was too wide."]}, "run_times": {"this_property": ["HSE06 single point (18 atoms, 75 k-points, spin-polarised): 3.3 min on 16 vCPUs (AMD EPYC).", "HSE06 DFPT permittivity and Born charges with their ground state (18 atoms, 75 k-points, further k-points of its own for the field's response, spin-polarised): 5.8 min on 32 vCPUs (AMD EPYC).", "Together these used 4.0 vCPU-hours."]}}